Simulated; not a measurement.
{"formula": "Ca2ZrTiSi2O10", "space_group": "P-1", "property": "point defect", "of": {"defect": "Eu on Ca's site"}, "method": {"name": "r²SCAN supercell at one k-point, searched from several starting structures in PBEsol, corrected for its size, and set against HSE06's band edges", "program": "VASP 6.6.1, with our DFT code for the band edges and the permittivity, and pydefect 0.10.1 for the correction", "known_error": "Levels of a 4f shell weren't checked against measurement, but in r²SCAN Eu's lay 1.1 and 2.9 eV nearer the valence band, in two crystals, than an empirical model of spectra puts them; formation energies were 0.5 eV off for Schottky and Frenkel pairs, nearly all in halides, and a like calculation of neutral oxygen vacancies was 0.8 eV off."}, "notes": ["Charges from +3 to −1 were calculated, in a supercell of 80 atoms whose images lie 10.2 Å apart. There, at one mean-value k-point, away from Γ, VASP relaxed 18 defect structures with PBEsol, and then, with r²SCAN, the best at each charge that the defect held. A relaxation stops, often at its first step in the second functional, once it is predicted to gain under 4 meV more in the first or 8 meV in the second, and that gain is counted. One that runs out of steps may have up to 50 meV left. The size correction (after Kumagai and Oba) uses a static permittivity of 12 to 28 by axis.", "The remaining notes are on the crystal's structure and ground state.", "In a wide-gap oxide of Ti, V, Nb, Ta, Mo or W, the gap in r²SCAN is typically 0 to 15% below the measured edge of absorption, by our tests."], "caution": "Some of these results are doubtful; see the notes after them.", "structure": {"cell": {"a": 5.415, "b": 5.583, "c": 7.252, "alpha": 104.26, "beta": 102.65, "gamma": 106.41}, "sites": [["Ca", "2i", 0.3373, 0.6684, 0.7041], ["Zr", "1a", 0, 0, 0], ["Ti", "1b", 0, 0, 0.5], ["Si", "2i", 0.323, 0.6858, 0.2556], ["O", "2i", 0.0876, 0.9294, 0.7379], ["O", "2i", 0.0943, 0.6815, 0.3733], ["O", "2i", 0.2724, 0.3915, 0.1113], ["O", "2i", 0.323, 0.8888, 0.1289], ["O", "2i", 0.3894, 0.2396, 0.5691]], "relaxed_in": "r²SCAN", "starting_structure": "a calculated one from the Materials Project"}, "values": {"host_band_gap_eV": 5.01, "stable_charges": [1, 0], "further_charges_may_be_stable": true, "transition_levels": [{"charges": "+1/0", "above_valence_band_eV": 3.04, "below_conduction_band_eV": 1.97}], "formation_energy_with_fermi_level_at_valence_band_top_eV": {"+1": -2.94, "0": 0.1}, "formation_energy_with_fermi_level_in_mid_gap_eV": -0.43, "growth_for_these_energies": {"favours_the_defect": "most", "chemical_potentials_from_elements_at_0_K_eV": {"Eu": -4.38, "Ca": -4.34}, "in_equilibrium_with": ["the phases into which the crystal would decompose, in its place", "solid ZrO₂ from the Materials Project", "solid CaTiSiO₅ from the Materials Project", "solid ZrSiO₄ from the Materials Project", "solid EuTiO₃ from the Materials Project"]}, "unpaired_electrons": {"+1": 6, "0": 7}, "capture_of_a_carrier": {"charge_before": 0, "captures": "hole", "zero_phonon_line_eV": 3.04, "relaxation_energy_eV": 0.75, "mean_phonon_energy_meV": 70, "huang_rhys_factor": 10.8, "classical_barrier_to_nonradiative_capture_eV": 1.74, "emission_peak_if_radiative_eV": 2.29, "emission_width_at_300_K_eV": 0.58}}, "ground_state": {"method": "r²SCAN", "program": "our DFT code", "energy_above_hull_meV_per_atom": 10, "magnetic_order": "none"}, "notes_on_the_results": {"notes": ["Aligned by the mean electrostatic potential, HSE06's valence-band top lies 0.74 eV below r²SCAN's, and its conduction-band bottom 0.62 eV above r²SCAN's, whose gap is 3.64 eV with the supercell's settings. Unless it is said below, a deep level stays put while those edges move, so its depth changes by that edge's shift.", "At a charge of +1, with six unpaired electrons and 97% of the atoms' spin on one Eu, it has 7 O at 2.23 to 2.68 Å, where Ca had 7 O at 2.26 to 2.78 Å. At a charge of 0, with seven unpaired electrons and 94% of the atoms' spin on one Eu, it has 7 O at 2.32 to 2.77 Å, where Ca had 7 O at 2.26 to 2.78 Å. At a charge of +3, with six unpaired electrons and 75% of the atoms' spin on one Eu, it has 7 O at 2.30 to 2.56 Å, where Ca had 6 O at 2.26 to 2.50 Å.", "These energies put the crystal 10 meV per atom above its competing phases of other formulas, which is within the functional's error, so it is taken as level with them, which narrows the chemical potentials' range or fixes them.", "At a charge of 0 the defect can capture a hole from the valence-band top, which frees 3.04 eV. The atoms then move, by 1.6 amu^½ Å in mass-weighted distance, and give 0.75 eV to phonons, so the emission peaks at 2.29 eV. Of that relaxation, 0.39 eV is the correction for the cell's size, mostly for the ions' polarisation beyond it. The motion and its forces are only those within the cell. By the forces that set off that motion, the phonons' mean energy is 70 meV, and so the Huang–Rhys factor is 11. That makes the band 0.54 eV wide at half its height in the cold, and 0.58 eV at 300 K. The two states' parabolas cross 1.7 eV up, which is the classical barrier to capture without light. Any error in HSE06's gap passes into these energies. Stiff modes rule the phonons' mean energy, so the Huang–Rhys factor is a lower bound. This isn't the light of a transition within Eu's own d or f shells, which wasn't calculated. The hole is taken from its band's edge, though by this method it first traps itself in this crystal, by 1.06 eV, which would lower the zero-phonon line by as much. In our tests in GaN, this method's emission peaks were 0.15 to 0.9 eV too low.", "Where Eu has a partly filled d or f shell, its levels are less sure, since r²SCAN misplaces such a shell. The spin isn't settled, since with four unpaired electrons the charge of +3 lies only about 0.02 eV higher than with six. Spin–orbit coupling is left out, though it is strong in the f shell of Eu.", "The charge +2 misses being stable by 0.78 eV. But its hole is taken to move with the valence-band top from r²SCAN to HSE06, which adds 0.74 eV, while those at +3 aren't, in much the same structure. So it may be stable, and its energy and levels aren't settled. Whether a charge more positive than +1 is stable isn't known, since that turns on an energy that this method can't give.", "These numbers aren't settled, and are only for information. With the Fermi level at the valence-band top, the formation energy came out at −4.05 eV at a charge of +3 and −2.71 eV at +2. Counted from the valence-band top, the runs put the level (+3/+1) at 0.56 eV.", "O₂ is taken as no richer than at 1000 K and 1 bar, and all else is at 0 K. With the Fermi level less than 2.94 eV above the valence-band top its energy is below zero, so it would form until it had pushed the Fermi level back.", "Each charge's spin was set by Hund's rule. Only the nearest neighbours are listed, so longer bonds may be left out. In such a compound of Ti, HSE06's gap may be too wide as well as too narrow, and the levels' depths err with it. The edges' error also passes into the formation energies of charged states, and of those with a shallow or localised carrier."]}, "run_times": {"this_property": ["Our DFT code, r²SCAN single point (16 atoms, 60 k-points): 15 s on 4 vCPUs (Intel Xeon).", "Our DFT code, HSE06 single point with band energies (16 atoms, 36 k-points, bands at 2 k-points): 55 s on 16 vCPUs (AMD EPYC).", "Our DFT code, r²SCAN single point with band energies (16 atoms, 120 k-points, bands at 4 k-points): 9 s on 16 vCPUs (AMD EPYC).", "Our DFT code, r²SCAN DFPT Γ-point phonons, permittivity and Born charges with their ground state (16 atoms, 60 k-points, further k-points of its own for the field's response): 39 s on 16 vCPUs (AMD EPYC).", "pydefect, finite-size charge corrections, 22 runs: 2 to 4 s each on 4 vCPUs, summing to 53 s.", "Its runs, timed or not, include those on the perfect crystal, and any on an element, but not those behind its hull of competing phases."]}}